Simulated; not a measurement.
{"formula": "PdRu2O6", "space_group": "P321", "property": "magnetic ground state among collinear orders", "method": {"name": "r²SCAN", "program": "dft", "known_error": "On oxides and halides that come out as metals without a U in our tests, it told rightly whether a magnet has a net moment or is an antiferromagnet in 25 of 44, and gave moments to 32 of 38 that have no magnetic order. Its competing phases and elements may have used any of our builds. Put on one zero, their energies agreed within 0.13 meV per atom in nine of ten, but about one magnetic run in fifty ended in another state."}, "notes": ["The moments are spins alone, and a site's is that within a sphere whose radius is about 0.4 of its atom's shortest bond. That holds only a third to three quarters of a 4d or 5d ion's spin.", "A label such as Pd1 counts that element's sites, in the structure's order.", "The polarisation is averaged over about 0.1 eV, and is negative since it favours the spin of the negative moments.", "Without a U, r²SCAN can turn an insulating oxide or halide with moments into a metal.", "r²SCAN can give a metal moments that are too large, or that the real one lacks, and can choose the wrong order."], "caution": "Some of these results are doubtful; see the notes after them.", "structure": {"cell": {"a": 8.636, "c": 4.338}, "sites": [["Pd", "1a", 0, 0, 0], ["Pd", "2d", "1/3", "2/3", 0.4955], ["Ru", "3e", 0.3514, 0, 0], ["Ru", "3f", 0.6867, 0, 0.5], ["O", "6g", 0.1058, 0.5697, 0.2474], ["O", "6g", 0.1067, 0.2287, 0.2412], ["O", "6g", 0.2124, 0.4373, 0.7412]], "relaxed_in": "r²SCAN", "starting_structure": "a calculated one from the Alexandria database"}, "values": {"magnetic_order": "ferrimagnetic", "kind_of_order_is_decided_in_this_method": true, "net_moment_μB_per_formula_unit": 0.01, "magnetisation_T": 0.001, "site_moments_μB": {"Pd1": -0.13, "Pd2": 0.06, "Ru1": -0.8, "Ru2": 0.8, "O1": -0.05, "O2": 0.04}, "spin_polarisation_at_fermi_level_percent": -46, "list_of_orders": [{"order": "the ground state's order (spins opposed in all of the Ru1–Ru2 pairs at 3.61 Å and none of the Ru2–Ru2 pairs at 4.69 Å)", "energy_meV_per_magnetic_atom": 0}, {"order": "spins opposed in 5/9 of the Ru1–Ru2 pairs at 3.61 Å and 2/3 of the Ru2–Ru2 pairs at 4.69 Å", "energy_meV_per_magnetic_atom": 45}, {"order": "spins opposed in half of the Ru1–Ru2 pairs at 3.61 Å and 2/3 of the Ru2–Ru2 pairs at 4.69 Å", "energy_meV_per_magnetic_atom": 50}]}, "ground_state": {"method": "r²SCAN", "program": "dft", "energy_above_hull_meV_per_atom": 38}, "notes_on_the_results": {"notes": ["By their coarse meshes of k-points, the list's energies can be several meV off.", "Its opposed Ru moments are equal, as in an antiferromagnet, and it counts as ferrimagnetic only because no symmetry relates their sites. Spins are opposed in all of the Ru1–Ru2 pairs at 3.61 Å and in none of the Ru1–Ru1 pairs at 4.34 Å.", "This is the lowest state found from 14 collinear starts. The list's distances and energies, per Ru, are from rougher runs with fewer k-points, on the structure relaxed from parallel spins. Some spins of a parallel start turned over by themselves, so there is no relaxed parallel state to compare with. The list leaves out further states, from +51 up.", "The ground state leaves out spin–orbit coupling, which is strong on Ru, and can change or remove the moments, and with them the order and any gap."]}}